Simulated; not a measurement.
{"formula": "La3Cu4P4O2", "space_group": "I4/mmm", "property": "plasma frequency and Fermi velocity", "method": {"name": "r²SCAN", "program": "The DFT code and BoltzTraP2 26.3.1", "known_error": "In our tests on 28 metals, its plasma frequencies missed the measured ones by 13% in the median and were mostly too high, most of all in the magnets Fe and FeSn, at 1.7 and 2.6 times the measured."}, "notes": ["BoltzTraP2 interpolated the bands from 1596 irreducible k-points. The sums over the Fermi surface are at 300 K, without spin–orbit coupling. The plasma frequency is Drude's, unscreened. All electrons are taken to have one mean free path λ, which isn't calculated. Correlations that make electrons heavier are left out."], "structure": {"cell": {"a": 4.041, "c": 26.895}, "sites": [["La", "2a", 0, 0, 0], ["La", "4e", 0, 0, 0.296], ["Cu", "8g", 0, 0.5, 0.0934], ["P", "4e", 0, 0, 0.1369], ["P", "4e", 0, 0, 0.4581], ["O", "4d", 0, 0.5, 0.25]], "relaxed_in": "r²SCAN", "starting_structure": "a calculated one from the Materials Project"}, "values": {"plasma_frequency_eV": 2.69, "rms_fermi_velocity_1e5_m_per_s": 4.1, "resistivity_times_mean_free_path_1e-16_ohm_m2": 33.5, "lowest_plasma_frequency_eV": 0.97, "highest_plasma_frequency_eV": 3.22, "resistivity_times_mean_free_path_along_best_axis_1e-16_ohm_m2": 24.4, "resistivity_times_mean_free_path_along_worst_axis_1e-16_ohm_m2": 133}, "ground_state": {"method": "r²SCAN", "program": "dft", "energy_above_hull_meV_per_atom": 0, "magnetic_order": "none"}, "notes_on_the_results": {"notes": ["The plasma frequency is 3.22 eV in the ab plane and 0.97 along c, with a root mean square of 2.69.", "The resistivity times λ is 24.4 × 10⁻¹⁶ Ω m² in the ab plane and 133 along c, with a harmonic mean of 33.5."]}, "run_times": {"this_property": ["r²SCAN single point with band energies (13 atoms, 200 k-points, bands at 45 k-points): 19 s on 4 vCPUs (AMD EPYC).", "r²SCAN single point with band energies, 9 runs (13 atoms, 200 k-points): from 10 s (bands at 106 k-points) to 53 s (bands at 798 k-points) on 16 vCPUs, summing to 4.3 min.", "BoltzTraP2, band interpolation and Boltzmann transport, 5 runs (13 atoms, 5 bands): from 2 s (106 irreducible k-points) to 17 s (1,596 irreducible k-points) on 4 vCPUs (Intel Xeon), summing to 29 s.", "Together these used 72 vCPU-minutes."]}}